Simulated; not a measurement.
{"formula": "NiP2", "space_group": "C2/c", "property": "the band gap in LAK, TASK, mTASK or HLE17, semilocal stand-ins for a hybrid", "method": {"name": "a meta-GGA made for gaps, starting from the crystal as relaxed in r²SCAN", "program": "VASP 6.6.1", "settings": {"functional": "mTASK"}, "run_in": "mTASK", "in_general": "Each meta-GGA is self-consistent on the ground state's structure and magnetic order, without spin–orbit coupling. In our tests against measured gaps, mean errors for s–p semiconductors and wide-gap insulators were: TASK +0.1 and −0.5 eV, mTASK +0.4 and +0.5, LAK −0.2 and −2.4, HLE17 −0.3 and −1.7, and r²SCAN −0.6 and −2.5. All were low for oxides with empty d shells, and TASK averaged −0.7 in oxides and fluorides. VASP gives the levels, and our own scripts find the band edges. Any check in GPAW calls Libxc through a wrapper of our own for LAK and HLE17, and makes some of its PAW files afresh."}, "structure": {"cell": {"a": 6.472, "b": 5.574, "c": 5.596, "beta": 119.16}, "sites": [["Ni", "4c", 0.25, 0.25, 0], ["P", "8f", 0.1953, 0.115, 0.3332]], "relaxed_in": "r²SCAN", "starting_structure": "a measured one from the Crystallography Open Database"}, "values": {"band_gap_in_mTASK_in_eV": 0.67, "excess_of_the_least_direct_gap_over_the_band_gap_in_mTASK_in_eV": 0.03}, "notes_on_the_results": {"notes": ["Band gap in mTASK, by VASP, on the structure that r²SCAN gave: 0.67 eV, indirect, from a point near k = (0.43, 0.18, −0.41) to a point near k = (0.49, 0.02, −0.61). The least direct gap is 0.70 eV, at a point near k = (0.5, 0, −0.59). Here k is in the reciprocal axes of the conventional cell.", "Band gap in r²SCAN itself, by our DFT code in the ground state: 0.49 eV, indirect, from a point near k = (0.45, 0.22, −0.44) to a point near k = (0.5, 0, −0.62)."]}, "run_times": {"this_calculation": ["VASP, mTASK ground state and band-edge search (6 atoms, 216 k-points): 6.5 min on 16 vCPUs (Intel Xeon)."]}}